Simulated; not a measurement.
{"property": "binding of a point defect to a dislocation", "host": "SiC", "host_structure": "zinc-blende", "dislocation": "90° Shockley partial", "burgers_vector": "1/6⟨112⟩, 1.78 Å long", "line": "⟨110⟩", "glide_plane": "{111}", "core": "Si core", "form": "glide set, with the double-period reconstruction", "defect": "interstitial N", "series": ["Interstitials at the 90° Shockley partial (Si core; double period) in 3C-SiC, by defect", "Interstitial N at the dislocations of 3C-SiC, by dislocation"], "definition": "The defect's energy in the perfect crystal less that at its best place found at the core, each over the same cell without it, so that a positive value means attraction. The defect is defined by the atoms added and removed, and may take any shape. The main value has the Fermi level at the middle of each method's own gap, and on each side the charge that HSE06 makes stable there, among those found. The cores' own bands keep their filling.", "cell": "A periodic cell of 576 atoms, 12.3 Å long along the line, has two straight dislocations of opposite sign, joined by a ribbon of intrinsic stacking fault. Each lies 15 Å from the nearest other, and the cell was strained to cancel its mean stress, except along the line. The two cores are chemically unlike. One dislocation takes the defect.", "method": "Plane-wave PAW DFT in our DFT code, at 0 K, with no vibrations or spin–orbit coupling. Every run has a cutoff of 330 eV (the middle of its fade, and below the program's default for many elements) and Gaussian smearing of 0.01 eV. r²SCAN relaxed the structures, at its own lattice. The values in HSE06 and a dielectric-dependent r²SCAN hybrid (15.3% exact exchange, which is 1/ε∞ in r²SCAN) are single points on those. Each supercell's energy follows our DFT code's search for lower electronic states, magnetic ones included. The reference is a perfect supercell of 576 atoms with the same length along the line. Forces are under 0.02 eV/Å, at the k-point (¼, ¼, ¼). Charged cells have Kumagai and Oba's correction, with r²SCAN's static permittivity (a mean of 9.8), and the two cells are aligned by the potential at the atoms farthest from the cores. A charge counts only where our own test finds its carriers bound to the defect, and not spread through the cell or along a core. A carrier that only a hybrid's own relaxation would trap is missed.", "search": "At the core the learned potential PET-MAD made 96 relaxations, from unlike hollows and other places and from random leaps. At each charge of the main search another learned potential relaxed 76 starts. In 320 more in all, the interstitial had changed places with a near atom. DFT relaxed 31 structures: the lowest of those, and at other charges its own lowest and some with a bond opened. The perfect crystal was searched likewise, with 14 in DFT.", "known_errors": "This kind of calculation missed its small check against measurements. In Si, r²SCAN binds neutral O 44% and neutral B 90% more strongly than measured, and neutral Au 53% more weakly, though measurements average over sites. A weaker check of sites, mostly against images of nitride alloys, passed with 9 of 10: in eight cases in GaN, AlN and diamond (four from one experiment) r²SCAN puts the solute on the observed side of the core, as its size alone would, and in GaN it picks the dislocation that gathers more Al, but not the one that gathers more Mg. Binding energies in other hosts, and the charge levels, are unchecked. In 15 repeats, a cell with 1.8 times the atoms changed r²SCAN's binding by 0.025 eV (3%) on average, and by up to 0.08 eV (20%) for a charged dopant in GaAs. In 5, a longer line changed it by 0.016 eV (1%) on average. In 29 random cases, two searches from different seeds, one twice as wide and neither with exchanges of atoms, gave main values within 0.05 eV in 25. For a vacancy and an interstitial in SiC they differed by 0.6 and 0.7 eV (19 and 66%). In 6 cases the energy at some charge differed by over 0.1 eV, so the other charges and the levels are less sure. On 67 bindings in 14 semiconductors, r²SCAN in VASP differed by 0.024 eV (2%) on average, and at most by 0.18 eV (43%), for Cu in InP. That leaves out five in which VASP ended in another spin state, and those in which it gave no value. In 58 tests of r²SCAN, PBEsol and RPBE on small cells, these settings gave forces within 0.5% of those at 600 eV with the default cores.", "charge": {"at_the_core": 1, "in_the_perfect_crystal": 1}, "binding_energy_eV": {"r²SCAN": 4.05, "HSE06": 4.07, "dielectric-dependent r²SCAN hybrid": 4.11}, "agreement": "All find attraction. They span 0.06 eV, or 1% of their mean size.", "by_charge": {"+3": {"r²SCAN at the core": "4 Si at 1.83–1.97 Å, 0.0 μB, but not stable while the clean core is neutral, so the core itself may hold these carriers", "r²SCAN in the perfect crystal": "4 Si at 1.87–1.92 Å, 0.0 μB"}, "+2": {"r²SCAN at the core": "4 Si at 1.84–1.99 Å, 1.0 μB", "r²SCAN in the perfect crystal": "4 Si at 1.88–1.92 Å, 1.0 μB", "binding_eV": {"r²SCAN": 3.94, "HSE06": 3.92}}, "+1": {"r²SCAN at the core": "1 C + 2 Si at 1.50–1.74 Å, 0.0 μB", "r²SCAN in the perfect crystal": "1 C + 2 Si at 1.32–1.76 Å, 0.0 μB", "binding_eV": {"r²SCAN": 4.05, "HSE06": 4.07}}, "0": {"r²SCAN at the core": "1 C + 2 Si at 1.49–1.79 Å, 1.0 μB", "r²SCAN in the perfect crystal": "1 C + 2 Si at 1.39–1.70 Å, 1.0 μB", "binding_eV": {"r²SCAN": 3.35, "HSE06": 3.32}}, "−1": {"r²SCAN at the core": "1 C + 1 Si at 1.46–1.67 Å, 0.0 μB", "r²SCAN in the perfect crystal": "1 C + 2 Si at 1.42–1.77 Å, 0.0 μB, and metastable, as freeing carriers to a band gains 0.08 eV"}, "−3": {"r²SCAN at the core": "leaves electrons in a band", "r²SCAN in the perfect crystal": "not calculated"}}, "charge_levels": {"about": "Transitions between the charges that count, in eV above the perfect crystal's valence edge, so with no shallow, hydrogen-like ones. HSE06 has only the charges that r²SCAN makes stable in or near its gap, at the core or in the crystal. The core's are given only within the window in which the clean core stays neutral, as judged by the clean array's bands and by opening a bond to trap two carriers.", "r²SCAN": {"crystal's_gap": 1.72, "in_the_perfect_crystal": {"+3/+2": 0.5, "+2/+1": 0.58, "+1/0": 0.74}, "window": [0.52, 1.72], "at_the_core": {"+1/0": 1.44}, "binding_eV_with_the_Fermi_level_at_the_window's_ends": [3.99, 3.35]}, "HSE06": {"crystal's_gap": 2.23, "in_the_perfect_crystal": {"+3/+2": 0.84, "+2/+1": 0.9, "+1/0": 1.12, "0/−1": 2.2}, "window": [0.64, 2.23], "at_the_core": {"+2/+1": 0.76, "+1/0": 1.86, "0/−1": 2.08}, "binding_eV_with_the_Fermi_level_at_the_window's_ends": [3.72, 3.45]}}, "by_place": {"about": "r²SCAN's binding at each unlike place that it relaxed, with the charge −1 there and in the perfect crystal.", "columns": ["x from the core's middle (Å)", "y", "the clean site's volume (% over the crystal's)", "nearest atoms", "binding (eV)"], "rows": [[-1.5, -1.4, 7.3, "1 C + 1 Si at 1.46–1.67 Å", 3.43], [-1.0, 0.3, 7.8, "1 C + 2 Si at 1.49–1.74 Å", 3.16], [0.4, 0.3, 8.2, "1 C + 2 Si at 1.51–1.77 Å", 3.06], [1.5, 0.3, 5.2, "1 C + 2 Si at 1.49–1.75 Å", 2.88], [-1.0, 0.3, 8.0, "1 C + 2 Si at 1.50–1.78 Å", 2.54]]}, "structures_in_r²SCAN": {"about": "Of the main states. Atoms are given in Å from the guest, with z along the line, and at the core y normal to {111}. The crystal's nearest neighbours are 1.89 Å apart. An interstitial's clean site is the six nearest atoms of the clean cell. A Löwdin charge depends on its basis, and suits only a comparison of the two places.", "clean_core": {"period_ang": 6.16, "in_6.16_ang_of_line": {"rings_of_3_4_5_or_7_atoms": {"5": 4, "7": 8}, "atoms_without_their_four_usual_neighbours": {"Si bonded to 3 C and 1 Si": 4}}, "shortest_and_longest_bonds_ang": {"Si–C": [1.84, 2.04], "Si–Si": [2.34, 2.34]}, "least_and_greatest_bond_angle_deg": [94, 134]}, "at_the_core": {"ang_from_the_core's_middle": 0.6, "side": "level with its middle", "clean_site's_Voronoi_volume_percent_over_the_crystal's": 5.3, "electron's_potential_energy_at_the_clean_site_over_the_far_atoms'_eV": -0.04, "nearest_atoms": "1 C + 2 Si at 1.50–1.74 Å", "host_atoms_that_moved_over_0.3_bonds": 2, "Lowdin_charge_e": -0.72, "moment_added_to_the_cell_muB": 0.0, "charge_correction_eV": 0.09, "atoms": ["N 0.00 0.00 0.00", "C -1.23 -0.30 -0.81", "Si -0.45 0.61 1.53", "Si 1.63 0.47 -0.39", "Si -0.99 -2.16 -0.55", "Si -0.65 0.49 -2.45", "C 2.41 -0.24 1.12", "C -0.82 2.36 1.14", "C 0.00 -2.68 1.06", "C 1.74 2.33 -0.44", "C 2.38 -0.27 -1.91", "Si 1.96 -2.12 1.09", "C -1.53 -0.31 2.66", "Si -3.10 0.37 -0.49", "Si 1.67 0.56 2.64", "C -0.83 2.31 -2.05", "Si 0.93 3.00 1.10", "Si -1.67 2.88 -0.47", "C 0.03 -2.69 -2.06"]}, "in_the_perfect_crystal": {"nearest_atoms": "1 C + 2 Si at 1.32–1.76 Å", "host_atoms_that_moved_over_0.3_bonds": 1, "Lowdin_charge_e": -0.62, "moment_added_to_the_cell_muB": 0.0, "guest's_Hirshfeld_moment_muB": 0.11, "charge_correction_eV": 0.1, "atoms": ["N 0.00 0.00 0.00", "C 1.08 -0.76 0.00", "Si -0.48 0.38 1.65", "Si -0.52 0.32 -1.65", "Si 0.67 -2.55 -0.05", "Si 2.63 0.21 0.05", "C -0.36 2.16 -1.56", "C -2.16 -0.38 1.56", "C -0.36 2.21 1.59", "C -2.20 -0.40 -1.59", "Si -1.23 2.78 0.01", "Si -3.04 0.24 -0.01", "C 0.55 -0.41 -3.02", "C 0.57 -0.39 3.02", "C -1.17 -2.91 -0.02", "C 2.35 2.07 0.02"]}}, "run_times": ["r²SCAN relaxation of the host alone in the dipole's cell, with a search for lower electronic states, in our DFT code (576 atoms): 19 s on one H100.", "a search of a defect's sites and shapes, with the learned potential PET-MAD, 2 runs (576 atoms): 389 to 2,372 s each on 16 vCPUs (AMD EPYC, Intel Xeon).", "r²SCAN relaxation of the defect in the dipole's cell, with a search for lower electronic states, in our DFT code, 31 runs (577 atoms): 20 to 47 s each on one H100.", "relaxations with a learned potential, and not DFT, 22 runs (577 atoms): 9 to 37 s each on one shared H100.", "r²SCAN relaxation of the host after the guest has left, in the dipole's cell, with a search for lower electronic states, in our DFT code, 8 runs (576 atoms): 20 to 29 s each on one H100.", "HSE06 single point of the defect in the dipole's cell, with a search for lower electronic states, in our DFT code, 5 runs (577 atoms): 30 to 31 s each on one H100.", "HSE06 single point of the host alone in the dipole's cell, with a search for lower electronic states, in our DFT code (576 atoms): 29 s on one H100.", "r²SCAN relaxation of carriers that the clean core traps, in the dipole's cell, with a search for lower electronic states, in our DFT code, 2 runs (576 atoms): 20 to 21 s each on one H100.", "HSE06 single point of carriers that the clean core traps, in the dipole's cell, with a search for lower electronic states, in our DFT code (576 atoms): 29 s on one H100.", "dielectric-dependent r²SCAN hybrid single point of the defect in the dipole's cell, with a search for lower electronic states, in our DFT code (577 atoms): 40 s on one H100.", "dielectric-dependent r²SCAN hybrid single point of the host alone in the dipole's cell, with a search for lower electronic states, in our DFT code (576 atoms): 43 s on one H100.", "r²SCAN relaxation of the host alone in the perfect supercell, with a search for lower electronic states, in our DFT code (576 atoms): 245 s on 16 vCPUs (AMD EPYC).", "r²SCAN relaxation of the defect in the perfect supercell, with a search for lower electronic states, in our DFT code, 14 runs (577 atoms): 19 to 108 s each on one H100.", "HSE06 single point of the defect in the perfect supercell, with a search for lower electronic states, in our DFT code, 5 runs (577 atoms): 30 to 57 s each on one H100.", "HSE06 single point of the host alone in the perfect supercell, with a search for lower electronic states, in our DFT code (576 atoms): 29 s on one H200.", "dielectric-dependent r²SCAN hybrid single point of the defect in the perfect supercell, with a search for lower electronic states, in our DFT code (577 atoms): 72 s on one H100.", "dielectric-dependent r²SCAN hybrid single point of the host alone in the perfect supercell, with a search for lower electronic states, in our DFT code (576 atoms): 36 s on one H200."]}